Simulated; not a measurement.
{"formula": "Mg2Mo3O8", "space_group": "P6_3mc", "property": "point defect", "of": {"defect": "Li on Mg's site", "site": ["Mg", "2b", "1/3", "2/3", 0]}, "method": {"name": "HSE06 supercell at one k-point, with the atoms held where r²SCAN left them after a search in PBEsol, and corrected for its size", "program": "VASP 6.6.1, with our DFT code for the band gap and the permittivities, and pydefect 0.10.1 for the correction", "known_error": "Only two deep acceptors' levels were checked, which were 0.06 and 0.13 eV deeper than measured; it binds localised holes less deeply than our study in r²SCAN, by up to 2 eV in the widest gaps."}, "notes": ["Only the nearest neighbours are listed, so longer bonds may be left out.", "In such a compound of Mo, HSE06's gap may be too wide as well as too narrow, and the levels' depths err with it.", "The remaining notes are on the crystal's structure and ground state.", "The gap in r²SCAN is typically 20 to 30% too narrow, by our tests."], "structure": {"cell": {"a": 5.754, "c": 9.923}, "sites": [["Mg", "2b", "1/3", "2/3", 0], ["Mg", "2b", "1/3", "2/3", 0.4355], ["Mo", "6c", 0.1455, 0.8545, 0.6968], ["O", "2a", 0, 0, 0.0543], ["O", "2b", "1/3", "2/3", 0.8024], ["O", "6c", 0.1674, 0.8326, 0.3138], ["O", "6c", 0.4875, 0.5125, 0.5806]], "relaxed_in": "r²SCAN", "starting_structure": "a measured one from the Crystallography Open Database"}, "values": {"host_band_gap_eV": 2.98, "stable_charges": [0, -1], "further_charges_may_be_stable": true, "transition_levels": [{"charges": "0/-1", "above_valence_band_eV": 0.95, "below_conduction_band_eV": 2.04}]}, "ground_state": {"method": "r²SCAN", "program": "our DFT code", "energy_above_hull_meV_per_atom": 0, "magnetic_order": "none"}, "notes_on_the_results": {"notes": ["Charges from +1 to −1 were calculated, in a supercell of 78 atoms whose images lie 9.9 Å apart. There, at one mean-value k-point, away from Γ, VASP relaxed seven defect structures with PBEsol, and then, with r²SCAN, the best at each charge that the defect held. A relaxation stops, often at its first step in the second functional, once it is predicted to gain under 4 meV more in the first or 8 meV in the second, and that gain is counted. One that runs out of steps may have up to 50 meV left. The size correction (after Kumagai and Oba) uses a static permittivity of 6.8 to 13.8 by axis. Of two sites it is on the one that is lowest at a charge of −1, by 0.25 eV in PBEsol. Its other charges were started only there, and on another site its levels may differ.", "VASP then ran HSE06 on two of the defect's structures and on the perfect cell, with the atoms held. Those are the states that were stable in r²SCAN or might become so, and the hybrid hasn't tested any other charge. The valence-band top is the perfect cell's highest level, moved by r²SCAN's step from its k-point to the true top, and the gap of 3.0 eV is HSE06's by our DFT code.", "As the Fermi level rises through the gap, the defect's charge goes from 0 to −1. (0/−1) lies 0.95 eV above the valence-band top and 2.04 eV below the conduction-band bottom. No positive state was found to be stable in the gap (but no starting structure put a second hole into the first one's distortion).", "Counting from the valence-band top, the study from r²SCAN's energies, in the same gap, has (0/−1) at 1.06 eV. That study's energy at a charge of 0 isn't plain r²SCAN's, whose self-interaction tends to spread a carrier. The trapped hole's energy is taken from its orbital, as calculated in the same structure without that carrier.", "At a charge of −1, it has 4 O at 1.95 to 1.99 Å, where Mg had 4 O at 1.96 Å. At a charge of 0, with one unpaired electron and 81% of the atoms' spin on two Mo, it has 4 O at 1.95 to 2.01 Å, where Mg had 4 O at 1.96 Å.", "With self-interaction taken out, the study in r²SCAN traps a hole 1.06 eV from the valence-band top, at a charge of 0. Methods can differ by half an eV or more on such a carrier, even on one structure."]}, "run_times": {"this_property": ["Our DFT code, r²SCAN single point (26 atoms, 48 k-points): 14 s on 4 vCPUs (Intel Xeon).", "Our DFT code, HSE06 single point with band energies (26 atoms, 48 k-points, bands at 1 k-point): 59 s on 16 vCPUs (AMD EPYC).", "Our DFT code, r²SCAN single point with band energies (26 atoms, 75 k-points, bands at 4 k-points): 21 s on 4 vCPUs (Intel Xeon).", "Our DFT code, r²SCAN DFPT Γ-point phonons, permittivity and Born charges with their ground state (26 atoms, 75 k-points, further k-points of its own for the field's response): 3.0 min on 16 vCPUs (Intel Xeon).", "pydefect, finite-size charge corrections, 11 runs: 2 to 3 s each on 4 vCPUs (AMD EPYC), summing to 31 s.", "Its runs, timed or not, include those on the perfect crystal, and the semilocal search for the defect's structures."]}}